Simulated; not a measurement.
{"formula": "SrCaPd2", "space_group": "Fm-3m", "property": "relaxed structure and formation energy", "method": {"name": "r²SCAN", "program": "dft", "known_error": "On alloys and other crystals with few anions or none in our tests, it missed measured formation enthalpies by 0.05 eV per atom and volumes by 1.5% on average. Its competing phases and elements may have used any of our builds. Put on one zero, their energies agreed within 0.13 meV per atom in nine of ten, but about one magnetic run in fifty ended in another state."}, "notes": ["A learned potential took the relaxation's first steps, and DFT finished it. No distortion of lower symmetry was looked for, except any that an order of spins or orbitals brings, so the crystal may be unstable against one.", "The hull is built from a list of measured and predicted phases of these elements, in the same method. Most of those were relaxed by a learned potential and then loosely by DFT, which in a few left the potential's cell as it was.", "In our tests the cohesive energies of 22 transition metals missed by 0.4 eV per atom on average, and a compound carries its elements' errors in proportion.", "The states at the Fermi level are averaged over about 0.1 eV.", "The formation energy is relative to fcc Sr (ferromagnetic in r²SCAN, unlike the real metal; the moments lower that metal by about 8 meV per Sr atom), fcc Ca and fcc Pd (ferromagnetic in r²SCAN, unlike the real metal; the moments lower that metal by about 10 meV per Pd atom)."], "values": {"formation_energy_eV_per_atom": -0.571, "energy_above_hull_meV_per_atom": 70, "cohesive_energy_eV_per_atom": 3.59, "band_gap_eV": 0.0, "states_at_fermi_level_per_eV_per_atom": 0.34, "unenhanced_sommerfeld_coefficient_mJ_per_K2_per_mol_of_atoms": 0.8, "density_g_per_cm3": 6.01, "volume_Å3_per_atom": 23.51, "magnetic_order": "none", "dimensions_of_bonding": 3, "is_polar": false, "nearest_neighbours_Å": {"Ca–Pd": 3.13, "Sr–Pd": 3.13}, "neighbours": {"Sr": "8 Pd at 3.13 Å and 6 Ca at 3.61 Å", "Ca": "8 Pd at 3.13 Å and 6 Sr at 3.61 Å", "Pd": "4 Ca at 3.13 Å, 4 Sr at 3.13 Å and 6 Pd at 3.61 Å"}, "lowest_mixture_of_other_formulas": [{"formula": "Sr2Ca3Pd4", "space_group": "P2_1/c", "share_of_atoms": 0.675, "formation_energy_eV_per_atom": -0.632, "structure_is_from": "Alexandria"}, {"formula": "Sr2Pd3", "space_group": "Cmce", "share_of_atoms": 0.25, "formation_energy_eV_per_atom": -0.644, "structure_is_from": "OQMD"}, {"formula": "CaPd2", "space_group": "Fd-3m", "share_of_atoms": 0.075, "formation_energy_eV_per_atom": -0.716, "structure_is_from": "the Materials Project"}], "energy_above_that_mixture_meV_per_atom": 70}, "structure": {"cell": {"a": 7.219}, "sites": [["Sr", "4a", 0, 0, 0], ["Ca", "4b", 0.5, 0.5, 0.5], ["Pd", "8c", 0.25, 0.25, 0.25]], "relaxed_in": "r²SCAN", "before_relaxation": {"source": "a calculated one from the Alexandria database", "space_group": "Fm-3m", "cell": {"a": 7.27}, "sites": [["Sr", "4a", 0, 0, 0], ["Ca", "4b", 0.5, 0.5, 0.5], ["Pd", "8c", 0.25, 0.25, 0.25]]}}, "notes_on_the_results": {"notes": ["Another structure of this formula, one from Alexandria in space group Amm2, lies 54 meV per atom below the crystal. That structure has a formation energy of −0.625 eV per atom and 25.3 Å³ per atom, and is listed with 4 atoms in its primitive cell. On its own mesh of k-points, that structure's gap is zero in r²SCAN.", "No lower state came from starting with parallel spins."]}, "run_times": {"relaxation_and_ground_state": ["The learned potential PET-MAD, first guess at the structure, which DFT may not use (4 atoms): 19 s on 4 vCPUs (AMD EPYC).", "r²SCAN single point, 4 runs (4 atoms): from 5 s (7×7×7 k-mesh, light settings) to 8 s (7×7×7 k-mesh, spin-polarised, light settings) on 4 vCPUs (Intel Xeon), summing to 27 s.", "r²SCAN relaxation, 2 runs (4 atoms, 4 steps): 8 s (432 k-points) and 20 s (13×13×13 k-mesh) on 4 vCPUs (Intel Xeon).", "r²SCAN single point with band energies (4 atoms, 8×8×8 k-mesh, bands at 96 k-points): 11 s on 4 vCPUs (Intel Xeon).", "Together these used 5.7 vCPU-minutes."]}}